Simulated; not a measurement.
{"formula": "WMoMn2P4", "space_group": "P-6m2", "property": "magnetocrystalline anisotropy and orbital moments", "method": {"name": "r²SCAN with spin–orbit coupling, in the projected form, by second variation, summed by tetrahedra", "program": "dft", "known_error": "On 20 ferromagnetic metals in our tests, given their measured structures and orders, it had the measured easy direction for 16 and the anisotropy constant within a factor of two for 10, but another order can reverse its sign. r²SCAN has no unique form for spins that can tilt. On 60 random magnets with small cells, in the DFT code but with smearing, older PAW data and coarser k-meshes, the spin–orbit part in its multicollinear form, which we trust less, differed from the projected form's by a median of 21%, and had the other sign for 6. In the projected form, second variation came within 10% of self-consistent runs for 56 of the 58 of those that had both."}, "notes": ["With so heavy an element, second variation can be a third off a self-consistent result.", "The anisotropy is for 0 K, and includes the dipolar energy. We haven't tested the orbital moments against measurements.", "An element's sites are numbered as they come in the structure.", "The remaining notes are on the crystal's structure and ground state.", "r²SCAN can give a metal moments that are too large, or that the real one lacks, and can choose the wrong order."], "structure": {"cell": {"a": 3.259, "c": 12.133}, "sites": [["W", "1a", 0, 0, 0], ["Mo", "1b", 0, 0, 0.5], ["Mn", "2g", 0, 0, 0.2507], ["P", "2h", "1/3", "2/3", 0.1304], ["P", "2i", "2/3", "1/3", 0.3697]], "relaxed_in": "r²SCAN", "starting_structure": "a calculated one from the Open Quantum Materials Database"}, "values": {"anisotropy_constant_MJ_per_m3": 2.77, "anisotropy_energy_meV_per_magnetic_atom": 0.97, "easy_axis": "c", "direction_is_clear_of_the_k_point_error": true, "orbital_moments_μB": {"spins along c": {"Mn": 0.066}, "spins along a": {"Mn": 0.032}}}, "ground_state": {"method": "r²SCAN", "program": "dft", "energy_above_hull_meV_per_atom": 1, "magnetic_order": "antiferromagnetic"}, "notes_on_the_results": {"notes": ["In the calculated order, spins are parallel out to 5.65 Å, and opposed in all of the Mn–Mn pairs at 6.05 Å and in all at 6.08 Å. The real crystal's pattern can be another.", "Spin–orbit coupling is added to the collinear state by second variation. In r²SCAN the spin moments within atomic spheres are Mn ±2.71, P1 ±0.04, P2 ±0.05 μB.", "The easy axis is c. Spins at right angles to it, along a, cost 0.97 meV per magnetic atom more, so K = 2.77 MJ/m³, to within about 0.13 from the k-points and how they are summed.", "In meV per magnetic atom, the energy along a less that along c is made of +0.99 from spin–orbit coupling in second variation with smearing, +0.07 from removing the smearing and −0.09 from the dipolar fields between the atoms (without a sample's shape). Half the change in each element's spin–orbit energy is W +0.80, Mo +0.13, Mn +0.05, P +0.00. That splits what two elements cause together equally between them, and would add up to the first part if second order were exact.", "Orbital moments are means over a site's atoms, projected on orthogonalised (Löwdin) atomic orbitals, in second variation, and positive where parallel to the atom's spin.", "The dipolar part is summed over the spin density of the run without spin–orbit coupling. It leaves out each atom's field on itself, taking an atom to be all the points that lie nearest to it. With touching spheres as the atoms, it would be −0.10 meV per magnetic atom, in place of −0.09.", "In its projected form, r²SCAN sees the spin density only along the direction that is being tested, so a tilt of the spins away from that direction has no exchange field.", "The finest k-mesh has 3,456 points. The directions' energies are summed on it by tetrahedra, which have no smearing but converge more slowly with the k-mesh. The density, the spin and orbital moments and the elements' shares have a Gaussian smearing of 0.1 eV. The PAW data and the cutoff, of 528 eV, are the defaults of the DFT code."]}, "run_times": {"this_property": ["r²SCAN single point (8 atoms, 432 k-points, spin-polarised): 33 s on 4 vCPUs (Intel Xeon).", "NumPy and SciPy, dipolar sum over the spin density: 4 s on 4 vCPUs (Intel Xeon).", "r²SCAN single point with force-theorem magnetic anisotropy, continued from the converged state (8 atoms, 432 k-points, 3,456-point k-mesh for the non-self-consistent bands, spin-polarised): 3.0 min on 4 vCPUs (Intel Xeon).", "Together these used 14 vCPU-minutes."]}}